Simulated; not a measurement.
{"formula": "Cs3TlBr4", "space_group": "P2/c", "property": "relaxed structure and formation energy", "method": {"name": "r²SCAN+rVV10", "program": "our DFT code"}, "notes": ["A learned potential took the relaxation's first steps, and DFT finished it. No distortion of lower symmetry was looked for, except any that an order of spins or orbitals brings, so the crystal may be unstable against one.", "The values with spin–orbit coupling rest on a further run, with no atom moved. All the others leave it out. In our tests on six compounds, our DFT code and VASP differed by 0.01 eV per atom on average in the coupling's effect on the formation energy.", "The hull is built from a list of measured and predicted phases of these elements, in the same method. Most of those were relaxed by a learned potential and then loosely by DFT, which in a few left the potential's cell as it was.", "Without spin–orbit coupling, which lowers free atoms of Tl, Pb, Bi and Po, the cohesive energy is too high.", "A label such as Cs1 counts that element's sites, in the structure's order.", "The formation energy is relative to bcc Cs, hcp Tl and solid Br₂.", "Our list of phases has no other structure of this formula, so none was compared.", "Without spin–orbit coupling, the gap in r²SCAN+rVV10 of a halide of Tl or Pb is typically about 10% too narrow.", "With spin–orbit coupling a gap in r²SCAN+rVV10 is usually too narrow, so it needn't be nearer the real one than the gap without."], "structure": {"cell": {"a": 8.652, "b": 10.013, "c": 8.643, "beta": 109.63}, "sites": [["Cs", "2e", 0, 0.123, 0.25], ["Cs", "2e", 0, 0.6295, 0.25], ["Cs", "2f", 0.5, 0.3729, 0.25], ["Tl", "2f", 0.5, 0.8788, 0.25], ["Br", "4g", 0.2562, 0.3662, 0.5092], ["Br", "4g", 0.27, 0.114, 0.9995]], "relaxed_in": "r²SCAN+rVV10", "before_relaxation": {"source": "a calculated one from the Alexandria database", "space_group": "P2/c", "cell": {"a": 8.847, "b": 10.235, "c": 8.848, "beta": 109.58}, "sites": [["Cs", "2e", 0, 0.1234, 0.25], ["Cs", "2e", 0, 0.6298, 0.25], ["Cs", "2f", 0.5, 0.3727, 0.25], ["Tl", "2f", 0.5, 0.8805, 0.25], ["Br", "4g", 0.2544, 0.367, 0.5085], ["Br", "4g", 0.2689, 0.1139, 0.999]]}}, "values": {"formation_energy_eV_per_atom": -1.734, "energy_above_hull_meV_per_atom": 50, "cohesive_energy_eV_per_atom": 3.06, "band_gap_eV": 4.2, "gap_is_direct": true, "least_direct_gap_eV": 4.2, "density_g_per_cm3": 4.34, "volume_Å3_per_atom": 44.08, "magnetic_order": "none", "formation_energy_with_spin_orbit_eV_per_atom": -1.71, "band_gap_with_spin_orbit_eV": 3.88, "least_direct_gap_with_spin_orbit_eV": 3.88, "dimensions_of_bonding": 3, "is_polar": false, "nearest_neighbours_Å": {"Tl–Br": 3.36, "Cs–Br": 3.51}, "neighbours": {"Cs1": "6 Br (2 at 3.52, 2 at 3.54 and 2 at 3.68 Å) [CsBr₆ octahedron, angles 86 to 95°]", "Cs2": "6 Br (2 at 3.51, 2 at 3.65 and 2 at 3.68 Å) [CsBr₆ octahedron, angles 86 to 93°]", "Cs3": "6 Br (2 at 3.53 and 4 at 3.56 Å) [CsBr₆ octahedron, angles 85 to 95°]", "Tl": "6 Br (2 at 3.36, 2 at 3.39 and 2 at 3.44 Å) [TlBr₆ octahedron, angles 86 to 93°]", "Br1": "1 Tl at 3.44 Å and 5 Cs at 3.51 to 3.68 Å", "Br2": "2 Tl at 3.36 and 3.39 Å and 4 Cs at 3.52 to 3.68 Å"}, "lowest_mixture_of_other_formulas": [{"formula": "CsBr", "space_group": "Pm-3m", "share_of_atoms": 0.75, "formation_energy_eV_per_atom": -2.06, "structure_is_from": "the Materials Project"}, {"formula": "TlBr", "space_group": "Pm-3m", "share_of_atoms": 0.25, "formation_energy_eV_per_atom": -0.954, "structure_is_from": "the Materials Project"}], "energy_above_that_mixture_meV_per_atom": 50}, "notes_on_the_results": {"notes": ["Through its 6 Br, Tl shares edges with 2 Tl. That count leaves out Cs.", "The relaxed crystal is itself among the listed phases, one from Alexandria.", "No moments survive from a start with parallel spins.", "The band gap is direct, at the zone-boundary point k = (0.5, 0, 0). Here k is in the reciprocal axes of the conventional cell."], "on_the_method": {"known_error": "On compounds with a large volume per atom in our tests, it missed measured formation enthalpies by 0.06 eV per atom and volumes by 1.7% on average. Its competing phases and elements may have used any of our builds. Put on one zero, their energies agreed within 0.13 meV per atom in nine of ten, but about one magnetic run in fifty ended in another state."}}, "run_times": {"relaxation_and_ground_state": ["The learned potential PET-MAD, first guess at the structure, which DFT may not use (16 atoms): 15 s on 4 vCPUs (Intel Xeon).", "Our DFT code, r²SCAN+rVV10 single point (16 atoms, 16 k-points, spin-polarised): 13 s on 16 vCPUs (Intel Xeon).", "Our DFT code, r²SCAN+rVV10 single point (16 atoms, 8 k-points): 13 s on 4 vCPUs (Intel Xeon).", "Our DFT code, r²SCAN+rVV10 relaxation, 2 runs (16 atoms): 15 s (60 k-points, 2 steps) and 21 s (16 k-points, 6 steps) on 16 vCPUs (Intel Xeon).", "Our DFT code, r²SCAN+rVV10 single point with band energies, 3 runs (16 atoms, 16 k-points): from 13 s (bands at 17 k-points) to 39 s (bands at 59 k-points) on 16 vCPUs (Intel Xeon), summing to 69 s.", "Our DFT code, r²SCAN+rVV10+SOC single point with band energies, 2 runs (16 atoms, 8 k-points): 27 s (bands at 13 k-points) and 36 s (with a search for the band edges over many further k-points) on 16 vCPUs (Intel Xeon).", "Together these used 50 vCPU-minutes."]}}